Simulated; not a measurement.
{"formula": "Mg2NiGe", "space_group": "P6_3/mmc", "property": "relaxed structure and formation energy", "method": {"name": "r²SCAN", "program": "dft", "known_error": "On alloys and other crystals with few anions or none in our tests, it missed measured formation enthalpies by 0.05 eV per atom and volumes by 1.5% on average. Its competing phases and elements may have used any of our builds. Put on one zero, their energies agreed within 0.13 meV per atom in nine of ten, but about one magnetic run in fifty ended in another state."}, "notes": ["A learned potential took the relaxation's first steps, and DFT finished it. No distortion of lower symmetry was looked for, except any that an order of spins or orbitals brings, so the crystal may be unstable against one.", "The hull is built from a list of measured and predicted phases of these elements, in the same method. Most of those were relaxed by a learned potential and then loosely by DFT, which in a few left the potential's cell as it was.", "In our tests the cohesive energies of 22 transition metals missed by 0.4 eV per atom on average, and a compound carries its elements' errors in proportion.", "The states at the Fermi level are averaged over about 0.1 eV.", "The formation energy is relative to hcp Mg, ferromagnetic fcc Ni and diamond Ge.", "Our list of phases has no other structure of this formula, so none was compared."], "structure": {"cell": {"a": 4.18, "c": 8.593}, "sites": [["Mg", "4f", "1/3", "2/3", 0.5866], ["Ni", "2c", "1/3", "2/3", 0.25], ["Ge", "2b", 0, 0, 0.25]], "relaxed_in": "r²SCAN", "before_relaxation": {"source": "a calculated one from the Alexandria database", "space_group": "P6_3/mmc", "cell": {"a": 4.227, "c": 8.628}, "sites": [["Mg", "4f", "1/3", "2/3", 0.5851], ["Ni", "2c", "1/3", "2/3", 0.25], ["Ge", "2b", 0, 0, 0.25]]}}, "values": {"formation_energy_eV_per_atom": -0.257, "energy_above_hull_meV_per_atom": 96, "cohesive_energy_eV_per_atom": 3.25, "band_gap_eV": 0.0, "states_at_fermi_level_per_eV_per_atom": 0.35, "unenhanced_sommerfeld_coefficient_mJ_per_K2_per_mol_of_atoms": 0.82, "density_g_per_cm3": 4.6, "volume_Å3_per_atom": 16.25, "magnetic_order": "none", "dimensions_of_bonding": 3, "is_polar": false, "nearest_neighbours_Å": {"Ni–Ge": 2.41, "Mg–Ni": 2.79}, "neighbours": {"Mg": "4 Ni (3 at 2.79 and 1 at 2.89 Å), 3 Ge at 2.79 Å and 4 Mg (1 at 2.81 and 3 at 2.83 Å)", "Ni": "3 Ge at 2.41 Å and 8 Mg (6 at 2.79 and 2 at 2.89 Å)", "Ge": "3 Ni at 2.41 Å and 6 Mg at 2.79 Å"}, "lowest_mixture_of_other_formulas": [{"formula": "Mg2Ge", "space_group": "Fm-3m", "share_of_atoms": 0.5, "formation_energy_eV_per_atom": -0.351, "structure_is_from": "the Materials Project"}, {"formula": "Mg2Ni3Ge", "space_group": "R-3m", "share_of_atoms": 0.5, "formation_energy_eV_per_atom": -0.355, "structure_is_by_analogy": true}], "energy_above_that_mixture_meV_per_atom": 96}, "notes_on_the_results": {"notes": ["No lower state came from starting with parallel or opposed spins."]}, "run_times": {"relaxation_and_ground_state": ["The learned potential PET-OMat, first guess at the structure, which DFT may not use (8 atoms): 7 s on 4 vCPUs (AMD EPYC).", "r²SCAN single point, 8 runs (8 atoms): from 8 s (324 k-points, light settings) to 15 s (324 k-points, spin-polarised, light settings) on 4 vCPUs (AMD EPYC), summing to 87 s.", "r²SCAN single point, 3 runs (16 atoms, spin-polarised, light settings): from 7 s (162 k-points) to 13 s (200 k-points) on 16 vCPUs (AMD EPYC), summing to 32 s.", "r²SCAN relaxation (8 atoms, 405 k-points, 6 steps): 11 s on 4 vCPUs (AMD EPYC).", "r²SCAN relaxation (8 atoms, 864 k-points, 5 steps): 9 s on 16 vCPUs (AMD EPYC).", "r²SCAN single point with band energies (8 atoms, 500 k-points, bands at 158 k-points): 35 s on 4 vCPUs (Intel Xeon).", "Together these used 20 vCPU-minutes."]}}